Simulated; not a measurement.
{"formula": "Zr6FeAg2", "space_group": "P-62m", "property": "orbital make-up of the electronic states", "method": {"name": "r²SCAN, with Löwdin's projections of the states", "program": "our DFT code", "known_error": "In our tests on 61 crystals, our DFT code and VASP agreed within 0.05 eV on a centre and 1 point on a share nine times in ten, but another choice of orbitals often changes a share by 10 to 60% of itself, and typically moves a centre by 0.1 eV, or by 0.3 for an early metal's d and 0.7 for a metal's p."}, "notes": ["Our DFT code projects the states on free atoms' orbitals, made orthogonal by Löwdin's method, and our own script averages over energy, so counts and shares are approximate.", "A shell's centre is the mean energy of the middle 80% of its filled states, over all its element's atoms, and its marks are the means around their 10% and 90% points. Its count includes its share of the bonds, so a formally empty shell has one too.", "Energies are from the Fermi level, and states are counted down to −12 eV, or −17 for Zr 4d. A shell may have gaps between its marks, so its centre is a mean and needn't be a level. Weight in a distant band can pull a mark far out, and the centre too.", "Densities of states are of both spins, and are converged to about 5%, except beside narrow peaks and in dips. Those at the Fermi level are averaged over about 0.1 eV, so beside a steep edge they take in its tail.", "The rest of the states lies in shells that aren't named, such as most elements' outer s, or in no orbital, as between the atoms. Most metals' empty p shells aren't projected on, so their neighbours' counts and shares take in part of that weight.", "The remaining notes are on the crystal's structure and ground state.", "r²SCAN puts the magnetic metals Cr, Fe and Co too low in energy beside many of their compounds, so one that has been made can seem unstable, most of all where that element is among its competing phases.", "r²SCAN can give a metal moments that are too large, or that the real one lacks, and can choose the wrong order."], "caution": "The crystal's structure or ground state is in some doubt; see the notes after the results.", "structure": {"cell": {"a": 8.084, "c": 3.244}, "sites": [["Zr", "3f", 0.39, 0, 0], ["Zr", "3g", 0.7579, 0, 0.5], ["Fe", "1a", 0, 0, 0], ["Ag", "2d", "1/3", "2/3", 0.5]], "relaxed_in": "r²SCAN", "starting_structure": "a calculated one from the Alexandria database"}, "values": {"filled_shells": {"Zr 4d": {"electrons_per_atom": 3.1, "centre_eV": -1.5, "lower_mark_eV": -3.8, "upper_mark_eV": -0.3}, "Fe 3d": {"electrons_per_atom": 6.9, "centre_eV": -2.02, "lower_mark_eV": -3.0, "upper_mark_eV": -0.8}, "Ag 4d": {"electrons_per_atom": 9.7, "centre_eV": -5.29, "lower_mark_eV": -5.6, "upper_mark_eV": -4.6}}, "states_at_the_fermi_level_per_eV_per_atom": 0.96, "mean_states_per_eV_per_atom_in_ranges_from_the_fermi_level": {"−1.5 to 0 eV": 1.1, "−0.3 to 0 eV": 1.07, "0 to 0.3 eV": 1.04, "0 to 1.5 eV": 0.97}, "shares_at_the_fermi_level_percent": {"Zr 4d": 73, "Fe 3d": 8, "Ag 4d": 2, "the rest": 16}, "states_at_the_fermi_level_per_eV_per_atom_of_its_element": {"Zr 4d": 1.05, "Fe 3d": 0.69, "Ag 4d": 0.097}}, "ground_state": {"method": "r²SCAN", "program": "our DFT code", "energy_above_hull_meV_per_atom": 101, "magnetic_order": "antiferromagnetic", "kind_of_order_is_decided_in_this_method": false}, "notes_on_the_results": {"notes": ["Within 1.5 eV of the Fermi level the density of states, per eV and atom and averaged over about 0.1 eV, is highest (1.48) at −0.60 eV. It stays above half of that from −1.58 to +0.93 eV, which reaches beyond those 1.5 eV. Within 1.5 eV of the Fermi level it is lowest (0.68) at +1.05 eV.", "The remaining notes are on the crystal's structure and ground state.", "The magnetic order is undecided, since the lowest states are too close to rank with confidence.", "In its magnetic order, a distortion shifts atoms by up to 0.01 Å, which is averaged out in the structure that is given."]}, "run_times": {"this_property": ["Our DFT code, r²SCAN single point with density of states, 2 runs (18 atoms, 165 k-points, 800-point k-mesh for the density of states, spin-polarised): 3.3 to 4.3 min each on 16 vCPUs (AMD EPYC)."]}}